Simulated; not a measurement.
{"formula": "C2H4O6P2Sn2", "space_group": "P2_1/c", "property": "orbital make-up of the electronic states", "method": {"name": "r²SCAN+rVV10, with Löwdin's projections of the states", "program": "our DFT code", "known_error": "In our tests on 61 crystals, our DFT code and VASP agreed within 0.05 eV on a centre and 1 point on a share nine times in ten, but another choice of orbitals often changes a share by 10 to 60% of itself, and typically moves a centre by 0.1 eV, or by 0.3 for an early metal's d and 0.7 for a metal's p."}, "notes": ["Our DFT code projects the states on free atoms' orbitals, made orthogonal by Löwdin's method, and our own script averages over energy, so counts and shares are approximate.", "A shell's centre is the mean energy of the middle 80% of its filled states, over all its element's atoms, and its marks are the means around their 10% and 90% points. Its count includes its share of the bonds, so a formally empty shell has one too.", "Energies are from the valence-band top, and states are counted down to −12 eV, or −17 for Sn 5s. A shell may have gaps between its marks, so its centre is a mean and needn't be a level. Weight in a distant band can pull a mark far out, and the centre too.", "The shares of the highest filled and the lowest empty state are means over any states that are degenerate with them. Those within 0.3 eV can differ, since a flatter band nearby can outweigh that state.", "The rest of the states lies in shells that aren't named, such as most elements' outer s, or in no orbital, as between the atoms.", "These states are calculated without spin–orbit coupling, which would split Sn 5p.", "The remaining notes are on the crystal's structure and ground state.", "The gap in r²SCAN+rVV10 is typically 20 to 30% too narrow, by our tests."], "caution": "Some of these results are doubtful; see the notes after them.", "structure": {"cell": {"a": 4.614, "b": 13.357, "c": 6.411, "beta": 99.71}, "sites": [["Sn", "4e", 0.1124, 0.1537, 0.0206], ["H", "4e", 0.1988, 0.5126, 0.8564], ["H", "4e", 0.4719, 0.0725, 0.683], ["C", "4e", 0.4104, 0.5415, 0.9372], ["P", "4e", 0.3242, 0.6435, 0.1], ["O", "4e", 0.1157, 0.7114, 0.9512], ["O", "4e", 0.1873, 0.5972, 0.2789], ["O", "4e", 0.3898, 0.2005, 0.3096]], "relaxed_in": "r²SCAN+rVV10", "starting_structure": "a measured one from the Crystallography Open Database"}, "values": {"filled_shells": {"Sn 5s": {"electrons_per_atom": 1.7, "centre_eV": -3.32, "lower_mark_eV": -8.5, "upper_mark_eV": -0.2}, "Sn 5p": {"electrons_per_atom": 1.1, "centre_eV": -3.21, "lower_mark_eV": -7.3, "upper_mark_eV": -0.3}, "H 1s": {"electrons_per_atom": 0.7, "centre_eV": -5.57, "lower_mark_eV": -10.8, "upper_mark_eV": -2.9}, "C 2p": {"electrons_per_atom": 3.4, "centre_eV": -4.88, "lower_mark_eV": -8.3, "upper_mark_eV": -2.1}, "P 3p": {"electrons_per_atom": 1.3, "centre_eV": -5.88, "lower_mark_eV": -9.4, "upper_mark_eV": -3.2}, "O 2p": {"electrons_per_atom": 5.0, "centre_eV": -3.7, "lower_mark_eV": -7.4, "upper_mark_eV": -1.5}}, "shares_within_0.3_eV_of_the_valence_band_top_percent": {"Sn 5s": 39, "O 2p": 35, "Sn 5p": 18, "C 2p": 4, "P 3p": 1, "H 1s": 1, "the rest": 3}, "shares_within_0.3_eV_of_the_conduction_band_bottom_percent": {"Sn 5p": 72, "O 2p": 8, "C 2p": 2, "P 3p": 1, "H 1s": 1, "Sn 5s": 1, "the rest": 15}, "shares_of_the_highest_filled_state_percent": {"Sn 5s": 38, "O 2p": 36, "Sn 5p": 17, "C 2p": 5, "P 3p": 1, "H 1s": 1, "the rest": 2}, "shares_of_the_lowest_empty_state_percent": {"Sn 5p": 72, "O 2p": 7, "C 2p": 2, "P 3p": 2, "Sn 5s": 1, "H 1s": 1, "the rest": 16}}, "ground_state": {"method": "r²SCAN+rVV10", "program": "our DFT code", "energy_above_hull_meV_per_atom": 9, "magnetic_order": "none"}, "notes_on_the_results": {"notes": ["What a shell has below the lowest energy that is counted, as in the 2s bands of N, O and F, is left out, so its count can be short. That limit may run through a band here, so the marks and centres of H 1s may depend on it."]}, "run_times": {"this_property": ["Our DFT code, r²SCAN+rVV10 single point with density of states (32 atoms, 72 k-points, 540-point k-mesh for the density of states): 65 s on 16 vCPUs (AMD EPYC)."]}}